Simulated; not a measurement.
{"property": "capture of carriers at a defect's level", "host": "α-Al₂O₃", "formula": "Al2O3", "space_group": "R-3c", "defect": "C on a site of O next to C on a site of O", "symbol": "C_O–C_O", "level": "(+2/+1)", "series": ["Capture at the levels of C_O–C_O in α-Al₂O₃", "Capture at the (+2/+1) level of C_O in α-Al₂O₃, alone and with a neighbouring defect"], "method": "Every value is calculated by DFT, and not measured, in our plane-wave PAW DFT code. Each is under its method's name: the screened hybrid HSE06; DD-r²SCAN, which is r²SCAN with a share of 1/ε∞ = 0.322 of unscreened exact exchange; the middle-range hybrid HISS; or plain r²SCAN, whose gap is too narrow. The cell has 190 sites, on r²SCAN's lattice, with one mean-value k-point and smooth cutoffs centred on 510 eV (HSE06 and HISS) and 540 eV (DD-r²SCAN and r²SCAN). Each charge's start came from a search of many sites, shapes and spins in r²SCAN and HSE06, on an earlier build. HSE06 relaxed those starts. To find two states that a downhill path joins, one charge's structure is then given the other charge and relaxed. Each method relaxed both states at those spins, and followed each along the line through the minima, with closed shells kept unpolarised. Lower electronic states were searched for at both minima's structures, and not at the other points. The points take a looser SCF tolerance than the default, which moved a test's energy by under 0.2 meV. Where the carrier leaves its orbital on the defect, the difference of the two curves is extended as a straight line. Levels have Kumagai and Oba's correction (Phys. Rev. B 89, 195205), and count from that method's own band edges. The ions beyond the cell are added, as a second vibration that a point charge displaces, to the relaxation energies, Huang–Rhys factors, light, barriers and cross-sections. Cross-sections follow Alkauskas, Yan and Van de Walle (Phys. Rev. B 90, 075202), on each method's anharmonic curves. All take HSE06's electron–phonon coupling with the bands within 26 meV of the edge, uncorrected for the cell's charge, and a point charge's Sommerfeld factor at HSE06's harmonic mean mass. That analysis is by our own code. There is no spin–orbit coupling, dispersion term, vibrational entropy or narrowing of the gap by vibrations.", "lab_check": {"result": "This kind missed most of the marks that were set before it was compared with measurements. Only its levels passed. The figures are HSE06's, mostly for Si, Ge and GaN, and no gate oxide or silicon nitride was checked.", "levels": "Passed in HSE06 and DD-r²SCAN, and missed in the other two. 55 of 57 were found, and missed by 0.13 eV on average (10% of the gap), and by up to 0.67. DD-r²SCAN's missed by 0.13, HISS's by 0.18 and r²SCAN's by 0.28. Differences within a host missed by 0.14 eV, which is 90% of their mean size, though those over 0.2 eV had the right sign in 93% of pairs. The only three in oxides (Ga₂O₃ and ZnO) were all about 0.4 eV too shallow (34 to 71% of their depth). HSE06's gaps of GaN and AlN are 8% too narrow, and the other hybrids' 5 to 16% too wide. Oxides' gaps may be further off.", "relaxation_energies": "Missed. 20 were too large by 0.17 eV on average (53% of the measured mean), as an offset and not a factor, and the other hybrids' were larger still. In GaN about 0.07 eV of that comes from how the measured ones are defined. Changes within a host were good to 28%, and those over 0.1 eV had the right sign in 96% of pairs. Ten phonon energies were 37% too low, largely as they leave out the ions beyond the cell.", "light": "Missed. All 16 energies were too low, by 0.45 eV on average (17%; DD-r²SCAN's missed by 12% and HISS's by 11%) and by up to 1.3 in ZnO, though changes over 0.2 eV within a host all had the right sign. Ten widths in GaN were within 11% on average, but their order was unreliable.", "cross_sections": "Missed badly. 30 of 44 got a value. The 16 that release under three times their relaxation energy were off by a median factor of 10, and by up to 10⁵. The other 14 were off by a median factor of about 6,000, and by up to 10¹⁰ or more, nearly all too low, as were all 7 at attractive centres.", "barriers": "Missed. The cross-sections' own had a value for only 11, which missed by 0.02 eV on average, or as much as their size. Of the 16 classical barriers on the curves, 8 were under 0.1 eV, and the rest were 0.12 to 2.3 eV. So a high barrier or a small cross-section here doesn't show that the real capture is slow."}, "known_error": "A random sample, of 69 levels of 25 defects, was repeated in HSE06 in a cell about twice as large, at one k-point. In gaps over 2 eV the levels moved by 0.3% of the gap on average, the relaxation energies by 1.5% of their mean and the barriers by 5% of theirs. In narrower gaps those were 1.3%, 7% and 27%, the last mostly in a few cases. Cross-sections typically moved under twofold, but at worst by over 10⁵ (in Ge). By the later, fuller set of those repeats, about one in nine distances between the minima, and one in seven Huang–Rhys factors, moved by 10% or more. Searching 26 crossings in all coordinates changed their barriers by about 20% of their mean, and lowered 5 by over 0.1 eV. In a small cell, VASP's HSE06 repeated 172 sums of the two relaxation energies to 0.3% of their mean in the wider gaps, and to 0.5% in the narrower. In one more it ended in another electronic state, and was 55% higher. A barrier that rests on an extended curve is rough. Searching 61 defects again, with three times the random moves, found a lower state at 7 of their 183 stable charges (4%).", "definitions": "Q is the mass-weighted distance along the straight line from the higher charge's minimum (x = 0) to the lower's (x = 1). A charge's relaxation energy is its energy at the other's structure above its own minimum. Its phonon energy is from the cell's curvature along Q about that minimum, and its Huang–Rhys factor counts the phonons in its relaxation. A barrier on the curves is the least classical energy at which the two states meet, with the carrier at its band's edge. Tunnelling or a crossing off the line can make a real activation energy far lower, and a repulsive centre's field adds to it. Marcus's is (released − λ)²/4λ, for the mean relaxation energy λ, where the two are within twofold. A capture is inverted if it releases more than the final charge's relaxation energy. Light's energies are vertical ones, between the level and that band's edge. They're given where they lie in the gap and both charges keep the carrier on the defect, and don't show that it glows. A width is at half height, for a Gaussian. It takes one vibration along the line for all those in the cell, and so is narrower than they would give wherever soft and stiff ones both take part. A cross-section is for direct capture by many phonons alone, into one final structure, and is the coefficient over √(3kT/m), with the density-of-states mass. It leaves out capture through excited or hydrogen-like states, other vibrations, Auger capture and light, so a real one can be far larger. The carrier is taken to be in its band, though many oxides trap holes by themselves. A host's atom between the sites, with an empty site beside it, has sometimes just swung aside by about 1 Å, with its bonds whole. A small v is a vacancy.", "band_gap_eV": {"HSE06": 8.11, "DD-r²SCAN": 10.15, "HISS": 9.45, "r²SCAN": 7.15}, "level_above_valence_band_eV": {"HSE06": 3.59, "DD-r²SCAN": 4.64, "HISS": 4.25, "r²SCAN": 2.78}, "distance_between_the_minima_u½Å": {"HSE06": 3.0, "DD-r²SCAN": 2.91, "HISS": 2.98, "r²SCAN": 2.88}, "longest_move_of_an_atom_Å": {"HSE06": 0.54, "DD-r²SCAN": 0.52, "HISS": 0.53, "r²SCAN": 0.51}, "part_of_each_relaxation_energy_from_ions_beyond_the_cell_eV": 0.39, "states": [{"charge": 2, "net_spin_μB": 0, "structure_in_HSE06": "One C lies 0.37 Å from a 4-fold site of O, with 1 C at 1.25 Å and 4 Al at 2.01 to 2.34 Å. One C lies between the sites, with 1 C at 1.25 Å, 5 Al at 2.07 to 2.57 Å and 4 O at 2.39 to 2.64 Å. A 4-fold site of O is empty, 2.39 Å from the C and 1.22 Å from the C. Those two atoms are 1.25 Å apart.", "relaxation_energy_eV": {"HSE06": 1.46, "DD-r²SCAN": 1.56, "HISS": 1.58, "r²SCAN": 1.39}, "phonon_energy_meV": {"HSE06": 34, "DD-r²SCAN": 36, "HISS": 35, "r²SCAN": 34}, "Huang_Rhys_factor": {"HSE06": 35.0, "DD-r²SCAN": 36.0, "HISS": 37.0, "r²SCAN": 33.0}}, {"charge": 1, "net_spin_μB": 1, "structure_in_HSE06": "One C lies 0.81 Å from a 4-fold site of O, with 1 C at 1.32 Å, 3 Al at 2.02 to 2.09 Å and 2 O at 2.48 to 2.57 Å. One C lies 0.69 Å from a 4-fold site of O, with 1 C at 1.32 Å, 4 Al at 2.04 to 2.58 Å and 3 O at 2.52 to 2.63 Å. Those two atoms are 1.32 Å apart.", "relaxation_energy_eV": {"HSE06": 1.64, "DD-r²SCAN": 1.73, "HISS": 1.75, "r²SCAN": 1.58}, "phonon_energy_meV": {"HSE06": 42, "DD-r²SCAN": 44, "HISS": 44, "r²SCAN": 41}, "Huang_Rhys_factor": {"HSE06": 33.0, "DD-r²SCAN": 34.0, "HISS": 35.0, "r²SCAN": 32.0}}], "electron_capture": {"reaction": "C_O–C_O(+2) + e⁻ → C_O–C_O(+1)", "centre": "attractive", "energy_released_eV": {"HSE06": 4.52, "DD-r²SCAN": 5.51, "HISS": 5.19, "r²SCAN": 4.37}, "barrier_rests_on_an_extended_curve_in": "DD-r²SCAN and HISS", "barrier_on_the_curves_eV": {"HSE06": "not found, as too few points count", "DD-r²SCAN": "over 2.5", "HISS": "over 2.5", "r²SCAN": "not found, as too few points count"}, "Marcus's_barrier_eV": {"HSE06": 1.42, "DD-r²SCAN": 2.27, "HISS": 1.86, "r²SCAN": 1.41}, "emitted_light_eV": {"HSE06": 2.89, "DD-r²SCAN": 3.78, "HISS": 3.44, "r²SCAN": 2.79}, "its_width_at_0_K_eV": {"HSE06": 0.62, "DD-r²SCAN": 0.65, "HISS": 0.64, "r²SCAN": 0.62}, "absorbed_light_that_frees_the_carrier_eV": {"HSE06": 5.99, "DD-r²SCAN": 7.07, "HISS": 6.78, "r²SCAN": 5.76}, "doubts_on_the_cross_section": "An attractive centre often captures much faster through its hydrogen-like states.", "direct_multiphonon_cross_section_at_300_K_cm²": {"DD-r²SCAN": "under 1e-24", "HISS": "under 1e-24"}, "in_HSE06": {"coupling_eV_per_u½Å": 0.0077, "coupling_taken_at": "C_O–C_O(+1)", "Sommerfeld_factor_at_300_K": 20.0}}, "hole_capture": {"reaction": "C_O–C_O(+1) + h⁺ → C_O–C_O(+2)", "centre": "repulsive", "energy_released_eV": {"HSE06": 3.59, "DD-r²SCAN": 4.64, "HISS": 4.25, "r²SCAN": 2.78}, "barrier_on_the_curves_eV": {"DD-r²SCAN": "over 2.5"}, "Marcus's_barrier_eV": {"HSE06": 0.67, "DD-r²SCAN": 1.36, "HISS": 1.0, "r²SCAN": 0.28}, "emitted_light_eV": {"HSE06": 2.13, "DD-r²SCAN": 3.08, "HISS": 2.67, "r²SCAN": 1.39}, "its_width_at_0_K_eV": {"HSE06": 0.62, "DD-r²SCAN": 0.64, "HISS": 0.64, "r²SCAN": 0.61}, "absorbed_light_that_frees_the_carrier_eV": {"HSE06": 5.23, "DD-r²SCAN": 6.37, "HISS": 6.0, "r²SCAN": 4.36}, "direct_multiphonon_cross_section_at_300_K_cm²": {"HSE06": "under 1e-24", "DD-r²SCAN": "under 1e-24", "HISS": "under 1e-24", "r²SCAN": 5.5e-21}, "in_HSE06": {"coupling_eV_per_u½Å": 0.043, "coupling_taken_at": "C_O–C_O(+2)", "Sommerfeld_factor_at_300_K": 0.0013}}, "agreement_between_methods": {"the_level_lies": {"in the gap's lower half": "HSE06, DD-r²SCAN, HISS and r²SCAN"}, "the_lower_barrier_on_the_curves_is": {"neither, within 0.05 eV or both too high": "DD-r²SCAN", "the hole's": "HISS"}, "the_electron's_capture_is": {"inverted": "HSE06, DD-r²SCAN, HISS and r²SCAN"}, "the_hole's_capture_is": {"inverted": "HSE06, DD-r²SCAN, HISS and r²SCAN"}, "range_of_λ_among_the_hybrids_as_percent_of_its_mean": 7}, "atoms_in_HSE06": {"orbital_that_takes_the_carrier": "By Löwdin's projections at x = 0.4 and one k-point, which can make like atoms differ, it has 33% on C1 (mostly p), 29% on C2 (mostly p), 7% on Al4 (mostly p) and 6% on Al2 (mostly p), and 0% on the half of the atoms that is furthest from the defect.", "bonds_and_near_distances_that_change_most_Å_from_+2_to_+1": ["Al7–C1 2.337 → 2.819", "Al4–C2 2.567 → 2.094", "Al3–O3 2.167 → 2.350", "Al2–C2 2.196 → 2.037", "O4–Al4 1.806 → 1.888", "C1–C2 1.246 → 1.319"], "columns": "atom | place at x = 0, in Å from the defect's middle | move to x = 1, in Å | moments at x = 0 and 1, in μB | Bader charges likewise", "nearest_atoms": ["C1 | 0.34 0.62 0.97 | -0.19 -0.14 -0.38 | 0.00 0.29 | -0.92 -1.21", "C2 | -0.18 0.09 -0.03 | -0.07 -0.40 -0.35 | 0.00 0.25 | -0.85 -1.23", "Al1 | -1.26 0.63 2.19 | 0.06 -0.04 -0.07 | 0.00 0.04 | 2.57 2.56", "Al2 | -1.17 0.81 -1.86 | 0.04 -0.02 0.00 | 0.00 0.05 | 2.57 2.56", "Al3 | 1.51 -1.00 0.43 | -0.07 -0.06 0.06 | 0.00 0.03 | 2.55 2.54", "Al5 | 1.36 2.06 -0.23 | -0.04 -0.06 0.00 | 0.00 0.07 | 2.58 2.56", "Al6 | 1.45 -0.68 -2.40 | -0.05 0.05 0.07 | 0.00 0.03 | 2.58 2.57", "Al7 | 1.28 2.06 2.55 | 0.04 0.05 0.03 | 0.00 0.01 | 2.58 2.58", "O1 | -1.90 -0.92 1.28 | -0.06 -0.02 0.08 | 0.00 0.02 | -1.70 -1.72", "O3 | 2.06 0.50 -1.02 | 0.06 0.05 -0.04 | 0.00 0.01 | -1.71 -1.71", "O4 | -1.83 -3.43 1.29 | 0.00 0.03 -0.02 | 0.00 0.00 | -1.73 -1.73"]}, "curves_in_HSE06": {"columns": "x | Q in u½Å | the cell's energy in eV above its own minimum, of C_O–C_O(+2) | of C_O–C_O(+1). Brackets mark a point that the curve leaves out, as one charge's electrons are changing their state there or before it, and a dash one that wasn't obtained.", "points": ["-1.20 | -3.59 | 2.662 | –", "-0.93 | -2.80 | 1.449 | (4.003)", "-0.66 | -1.97 | 0.640 | 2.919", "-0.35 | -1.05 | 0.165 | 2.023", "0.00 | 0.00 | 0.000 | 1.241", "0.20 | 0.60 | 0.047 | 0.872", "0.40 | 1.20 | 0.180 | 0.539", "0.60 | 1.80 | 0.394 | 0.260", "0.80 | 2.40 | 0.688 | 0.070", "1.00 | 3.00 | 1.070 | 0.000", "1.29 | 3.87 | 1.812 | 0.171", "1.53 | 4.59 | 2.663 | 0.630", "1.77 | 5.30 | 3.767 | 1.427", "2.00 | 6.01 | 5.197 | 2.619"]}, "host_crystal": {"primitive_cell_Å": ["-4.7596 0.0000 0.0000", "2.3798 -4.1219 0.0000", "-2.3798 1.3740 4.3321"], "supercell_matrix": [[-2, -3, -1], [0, 2, -1], [3, 0, -1]], "nearest_image_Å": 12.7, "means_over_directions_in_r²SCAN": {"optical_permittivity": 3.1, "static_permittivity": 10.1, "mean_longitudinal_optical_phonon_meV": 108}, "masses_of_one_band_and_valley_in_HSE06": {"electron": {"density_of_states": 0.38, "harmonic_mean": 0.38}, "hole": {"density_of_states": 2.1, "harmonic_mean": 0.9}}}, "notes_on_the_results": {"notes_with_values_in_HSE06_unless_they_name_another_method": ["In C_O–C_O(+2), C has left its site."]}, "run_times": ["HSE06 relaxation and search for lower electronic states in our DFT code, 3 runs (190 atoms): 18 to 27 s each on one H100.", "HSE06 in our DFT code: both charges' relaxations, the points of both curves, and the searches for lower electronic states (190 atoms): 215 s on one H100.", "HSE06 relaxation of the perfect supercell, and band edges in the primitive cell, in our DFT code (190 atoms): 22 s on one H200.", "HSE06 electron–phonon couplings with the band edges in our DFT code (190 atoms): 111 s on one H100.", "DD-r²SCAN in our DFT code: both charges' relaxations, the points of both curves, and the searches for lower electronic states (190 atoms): 215 s on one H100.", "DD-r²SCAN relaxation of the perfect supercell, and band edges in the primitive cell, in our DFT code (190 atoms): 14 s on one H200.", "HISS in our DFT code: both charges' relaxations, the points of both curves, and the searches for lower electronic states (190 atoms): 250 s on one H100.", "HISS relaxation of the perfect supercell, and band edges in the primitive cell, in our DFT code (190 atoms): 28 s on one H200.", "r²SCAN in our DFT code: both charges' relaxations, the points of both curves, and the searches for lower electronic states (190 atoms): 646 s on 32 vCPUs (Intel Xeon 6975P-C).", "r²SCAN relaxation of the perfect supercell, and band edges in the primitive cell, in our DFT code (190 atoms): 12 s on 32 vCPUs (AMD EPYC)."]}